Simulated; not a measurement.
{"formula": "Sc3FeGa3Sn2", "space_group": "P-62m", "property": "altermagnetism and spin splitting", "method": {"name": "r²SCAN", "program": "dft", "known_error": "Its classing of a given order agreed with a second analysis for all 137 antiferromagnets in our tests, so it is as sure as the calculated order and structure."}, "notes": ["The values leave out spin–orbit coupling.", "The remaining notes are on the crystal's structure and ground state.", "r²SCAN puts the magnetic metals Cr, Fe and Co too low in energy beside many of their compounds, so one that has been made can seem unstable, most of all where that element is among its competing phases.", "r²SCAN can give a metal moments that are too large, or that the real one lacks, and can choose the wrong order."], "structure": {"cell": {"a": 7.015, "c": 4.066}, "sites": [["Sc", "3f", 0.3706, 0, 0], ["Fe", "1a", 0, 0, 0], ["Ga", "3g", 0.7789, 0, 0.5], ["Sn", "2d", "1/3", "2/3", 0.5]], "relaxed_in": "r²SCAN", "starting_structure": "a calculated one from the Alexandria database"}, "values": {"is_altermagnet": false, "largest_spin_moment_within_a_sphere_μB": 1.45}, "ground_state": {"method": "r²SCAN", "program": "dft", "energy_above_hull_meV_per_atom": 82, "magnetic_order": "antiferromagnetic"}, "notes_on_the_results": {"notes": ["In the calculated order, spins are opposed in all of the Fe–Fe pairs at 4.07 Å. The real crystal's pattern can be another.", "It isn't an altermagnet, since a translation takes one spin's atoms to the other's, which makes the two spins' bands the same at every k-point. None of the orders that were searched is one."]}}